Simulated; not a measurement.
{"formula": "HfZr3S8", "space_group": "R-3m", "property": "effective masses", "method": {"name": "r²SCAN+rVV10 without spin–orbit coupling or phonons, as the bare bands' conductivity masses, averaged over each edge's carriers at 300 K", "program": "The DFT code and BoltzTraP2 26.3.1", "known_error": "In our tests against HSE06 with spin–orbit coupling, r²SCAN's mean masses were 8% off for the electrons of 12 semiconductors and 13% off for the holes of nine, which were mostly too light."}, "notes": ["A carrier's mass is the harmonic mean over directions.", "The distance to the next band is the least at one k-point, among the states within 0.1 eV of the edge.", "Coordinates of k are in the reciprocal axes of the conventional cell.", "The remaining notes are on the crystal's structure and ground state.", "The gap in r²SCAN+rVV10 is typically 20 to 30% too narrow, by our tests."], "structure": {"cell": {"a": 7.334, "c": 18.008}, "sites": [["Hf", "3a", 0, 0, 0], ["Zr", "9e", 0.5, 0, 0], ["S", "6c", 0, 0, 0.2533], ["S", "18h", 0.1653, 0.8347, 0.0798]], "relaxed_in": "r²SCAN+rVV10", "starting_structure": "a calculated one from the Alexandria database"}, "values": {"electron_mass_mₑ": 0.61, "electron_masses_by_direction_mₑ": {"in the ab plane": 0.52, "along c": 0.9}, "electron_density_of_states_mass_mₑ": 1.0, "effective_density_of_conduction_states_at_300_K_per_cm3": 2.5e+19, "conduction_bottom_at": "Γ", "distance_to_the_next_conduction_band_eV": 0.02, "hole_mass_mₑ": 0.89, "hole_masses_by_direction_mₑ": {"in the ab plane": 1.9, "along c": 0.43}, "hole_density_of_states_mass_mₑ": 3.1, "effective_density_of_valence_states_at_300_K_per_cm3": 1.4e+20, "valence_top_at": "near k = (0.12, 0.13, 0)", "distance_to_the_next_valence_band_eV": 0.02}, "ground_state": {"method": "r²SCAN+rVV10", "program": "dft", "energy_above_hull_meV_per_atom": 8, "magnetic_order": "none"}, "notes_on_the_results": {"notes": ["The remaining notes are on the crystal's structure and ground state.", "The crystal's relaxation began in space group C2/m with 12 atoms in the primitive cell, and ended within 0.03 Å of the higher symmetry of space group R-3m."]}, "run_times": {"this_property": ["r²SCAN+rVV10 single point with band energies, 6 runs (12 atoms, 3×3×3 k-mesh): from 6 s (bands at 57 k-points) to 17 s (bands at 320 k-points) on 16 vCPUs (AMD EPYC), summing to 81 s.", "r²SCAN+rVV10 single point with band energies (12 atoms, 3×3×3 k-mesh, bands at 1 k-point): 9 s on 4 vCPUs (AMD EPYC).", "BoltzTraP2, band interpolation and Boltzmann transport (12 atoms, 6 bands, 774 irreducible k-points): 31 s on 4 vCPUs (AMD EPYC).", "Together these used 24 vCPU-minutes."]}}